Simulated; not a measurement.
{"formula": "K2Mo2O5(SeO3)2", "space_group": "Pnma", "property": "effective masses", "method": {"name": "r²SCAN without spin–orbit coupling or phonons, as the bare bands' conductivity masses, averaged over each edge's carriers at 300 K", "program": "The DFT code and BoltzTraP2 26.3.1"}, "notes": ["A carrier's mass is the harmonic mean over directions.", "The distance to the next band is the least at one k-point, among the states within 0.1 eV of the edge.", "Coordinates of k are in the reciprocal axes of the conventional cell.", "The remaining notes are on the crystal's structure and ground state.", "In a wide-gap oxide of Ti, V, Nb, Ta, Mo or W, the gap in r²SCAN is typically 0 to 15% below the measured edge of absorption, by our tests."], "caution": "Some of these results are doubtful; see the notes after them.", "values": {"electron_mass_mₑ": 5.8, "electron_masses_by_direction_mₑ": {"along b": 3.1, "along c": 7.9, "along a": 14}, "electron_density_of_states_mass_mₑ": 8.6, "effective_density_of_conduction_states_at_300_K_per_cm3": 6.3e+20, "conduction_bottom_at": "Γ", "distance_to_the_next_conduction_band_eV": 0.0, "hole_mass_mₑ": 6.0, "hole_masses_by_direction_mₑ": {"along b": 5.3, "along a": 6.0, "along c": 7.0}, "hole_density_of_states_mass_mₑ": 9.0, "effective_density_of_valence_states_at_300_K_per_cm3": 6.8e+20, "valence_top_at": "Γ", "distance_to_the_next_valence_band_eV": 0.0}, "structure": {"cell": {"a": 10.296, "b": 14.74, "c": 6.737}, "sites": [["K", "4a", 0, 0, 0], ["K", "4c", 0.028, 0.25, 0.0283], ["Mo", "8d", 0.1658, 0.1264, 0.4804], ["Se", "8d", 0.1607, 0.6145, 0.5094], ["O", "4c", 0.1228, 0.25, 0.4276], ["O", "8d", 0.0333, 0.6048, 0.6654], ["O", "8d", 0.0888, 0.1157, 0.7062], ["O", "8d", 0.1756, 0.6433, 0.0455], ["O", "8d", 0.1833, 0.5053, 0.4195], ["O", "8d", 0.2084, 0.127, 0.1595]], "relaxed_in": "r²SCAN", "starting_structure": "a calculated one from the Materials Project"}, "ground_state": {"method": "r²SCAN", "program": "dft", "energy_above_hull_meV_per_atom": 0, "magnetic_order": "none"}, "notes_on_the_results": {"notes": ["HSE06 puts the conduction bottom near k = (0.05, 0.23, 0.06), so the electrons' masses may differ from these.", "HSE06 puts the valence top near k = (0.05, 0.23, 0.06), so the holes' masses may differ from these.", "The interpolation failed our checks on a uniform k-mesh of 48 points, so these masses are from one of 144, with any finer points near the band edges.", "A check of the slopes at some points suggests that the interpolation makes the electrons about 8% too heavy."], "on_the_method": {"known_error": "We have no test on bands as narrow as its electrons' and holes', whose masses depend strongly on the functional, and whose real carriers often hop as small polarons."}}, "run_times": {"this_property": ["r²SCAN single point with band energies, 16 runs (68 atoms, 12 k-points): from 9 s (bands at 1 k-point) to 7.8 min (bands at 320 k-points) on 16 vCPUs, summing to 66 min.", "BoltzTraP2, band interpolation and Boltzmann transport, 2 runs (68 atoms, 24 bands): 8 s (584 irreducible k-points) and 43 s (1,680 irreducible k-points) on 4 vCPUs (AMD EPYC).", "Together these used 18 vCPU-hours."]}}